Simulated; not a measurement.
{"formula": "La2Cu7Zn2Al", "space_group": "P2/m", "property": "Bader charges", "method": {"name": "r²SCAN, with Bader's analysis of the density", "program": "our DFT code", "known_error": "In our tests on over 100 crystals, our DFT code's and VASP's mean charges of an element differed by 0.01 e in the median, and by about 0.3 e at most, in perchlorates, where our DFT code's match a calculation with all the electrons."}, "notes": ["Sites are numbered by element in the order of the structure's list, and are given only where an element's atoms differ by 0.05 e or more.", "A Bader charge is not an oxidation state: in a salt it's usually smaller, and in an alloy it also counts how the atoms share the space.", "Our own script averages the atoms' charges, and gives any maximum of the density on a bond between two like atoms of a non-metal or metalloid to those atoms.", "Electrons between the atoms, as in an electride, count as an atom's unless the density has a maximum there."], "values": {"mean_charges_e": {"La": 1.43, "Cu": -0.47, "Zn": -0.23, "Al": 0.89}, "charges_of_unlike_sites_e": {"Cu1": -0.31, "Cu2": -0.3, "Cu3": -0.61, "Cu4": -0.69, "Cu5": -0.34}, "mean_basin_volumes_Å3": {"La": 21.5, "Cu": 15.5, "Zn": 16.1, "Al": 12.3}}, "structure": {"cell": {"a": 5.198, "b": 4.144, "c": 9.089, "beta": 90}, "sites": [["La", "2m", 0.2492, 0, 0.248], ["Cu", "1b", 0, 0.5, 0], ["Cu", "1e", 0.5, 0.5, 0], ["Cu", "1f", 0, 0.5, 0.5], ["Cu", "2m", 0.2467, 0, 0.5791], ["Cu", "2m", 0.2496, 0, 0.9215], ["Zn", "2n", 0.2487, 0.5, 0.7552], ["Al", "1h", 0.5, 0.5, 0.5]], "relaxed_in": "r²SCAN", "starting_structure": "a calculated one, made by putting other elements into a structure from the Materials Project or the Crystallography Open Database and relaxing it with the learned potential PET-OMat"}, "ground_state": {"method": "r²SCAN", "program": "our DFT code", "energy_above_hull_meV_per_atom": 2, "magnetic_order": "none"}, "run_times": {"this_property": ["Our DFT code, r²SCAN single point with Bader charges (12 atoms, 448 k-points): 32 s on 16 vCPUs (AMD EPYC)."]}}